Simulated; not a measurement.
{"formula": "Sr2N2S", "space_group": "C2/c", "property": "magnetic ground state among collinear orders", "method": {"name": "r²SCAN", "program": "dft", "known_error": "On insulators without a U in our tests, it told rightly whether a magnet has a net moment or is an antiferromagnet in 124 of 135, missed measured ordered moments by 0.4 μB on average, and gave an order to 9 of 22 that really have none. Its competing phases and elements may have used any of our builds. Put on one zero, their energies agreed within 0.13 meV per atom in nine of ten, but about one magnetic run in fifty ended in another state."}, "notes": ["The moments are spins alone, and a site's is that within a sphere whose radius is about 0.4 of its atom's shortest bond."], "caution": "Some of these results are doubtful; see the notes after them.", "values": {"magnetic_order": "antiferromagnetic", "kind_of_order_is_decided_in_this_method": true, "net_moment_μB_per_formula_unit": 0.0, "site_moments_μB": {"N": [0.28, -0.28]}, "list_of_orders": [{"order": "the ground state's order (spins opposed in all of the N–N pairs at 3.46 Å, half at 3.70 Å, half at 6.41 Å and none at 6.62 Å)", "energy_meV_per_magnetic_atom": -66}, {"order": "spins opposed in all of the N–N pairs at 3.46 Å, half at 3.70 Å, half at 6.41 Å and all at 6.62 Å", "energy_meV_per_magnetic_atom": -65}, {"order": "spins opposed in none of the N–N pairs at 3.46 Å, all at 3.70 Å, none at 6.41 Å and none at 6.62 Å", "energy_meV_per_magnetic_atom": -2.4}, {"order": "spins opposed in none of the N–N pairs at 3.46 Å, all at 3.70 Å, all at 6.41 Å and none at 6.62 Å", "energy_meV_per_magnetic_atom": -2.1}, {"order": "parallel spins", "energy_meV_per_magnetic_atom": 0}]}, "structure": {"cell": {"a": 14.06, "b": 4.204, "c": 7.16, "beta": 103.03}, "sites": [["Sr", "8f", 0.1293, 0.2182, 0.1393], ["N", "8f", 0.2268, 0.3558, 0.5317], ["S", "4e", 0, 0.7298, 0.25]], "relaxed_in": "r²SCAN", "starting_structure": "a calculated one from the Alexandria database"}, "ground_state": {"method": "r²SCAN", "program": "dft", "energy_above_hull_meV_per_atom": 40}, "notes_on_the_results": {"notes": ["By their coarse meshes of k-points, the list's energies can be several meV off.", "Spins are parallel out to 1.25 Å, and opposed in all of the N–N pairs at 3.43 Å and in half at 3.70 Å.", "This is the lowest state found from seven collinear starts. The list's distances and energies, per N, are from rougher runs with fewer k-points, on the structure relaxed from parallel spins. With the two compared states relaxed and with the full k-points, this state lies 68 meV per N below parallel spins. The list leaves out further states, from +1.6 up. In the list, the states at −2.4, −2.1 and 0 are metals.", "In its magnetic order, a distortion shifts atoms by up to 0.02 Å, which is averaged out in the structure that is given.", "Where a spin is spread over several atoms, as here, the gap in r²SCAN was typically about half of HSE06's in our tests."]}}